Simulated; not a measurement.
{"formula": "InAsS4", "space_group": "I-4", "property": "Raman spectrum", "method": {"name": "harmonic modes at Γ, from force constants by displacements in r²SCAN+rVV10, and Born charges and Raman tensors by perturbation theory in r²SCAN, with Placzek's formula for a powder's areas at 532 nm and 300 K, off resonance", "program": "The DFT code, with our own scripts for the modes, their symmetries and their areas", "known_error": "In our tests on 40 insulators, half of 110 measured Raman lines were met within 1.4%, and nine in ten within 7%; the line of largest area was the one that is measured strongest in 8 of 10 crystals (whose spectra we took from memory), and no efficiency was set against a measured one."}, "notes": ["Strongest means of largest area. Widths aren't calculated, and a narrow line may stand taller.", "Only a few kinds of bond are examined in naming a mode's motion, so it may also stretch others.", "Stability away from Γ wasn't calculated.", "The remaining notes are on the crystal's structure and ground state.", "The gap in r²SCAN+rVV10 is typically 20 to 30% too narrow, by our tests."], "caution": "Some of these results are doubtful; see the notes after them.", "structure": {"cell": {"a": 5.703, "c": 9.33}, "sites": [["In", "2a", 0, 0, 0], ["As", "2c", 0, 0.5, 0.25], ["S", "8g", 0.2063, 0.2518, 0.3744]], "relaxed_in": "r²SCAN+rVV10", "starting_structure": "a calculated one from the Alexandria database"}, "values": {"lines_allowed_by_symmetry": 11, "strongest_line_cm-1": 272, "strongest_line_percent_of_area": 28, "strongest_line_efficiency_1e-9_per_cm_per_sr": 2600, "total_efficiency_1e-9_per_cm_per_sr": 9100, "lines": [{"frequency_cm-1": 79, "symmetry": "E", "area_percent_of_strongest": 74, "kinetic_energy_and_motion": "S 76%, In 20%; turns AsS₄ groups"}, {"frequency_cm-1": 110, "symmetry": "B", "area_percent_of_strongest": 2, "kinetic_energy_and_motion": "In 52%, S 44%"}, {"frequency_cm-1": 139, "symmetry": "A", "area_percent_of_strongest": 41, "kinetic_energy_and_motion": "S 100%; bends AsS₄ groups"}, {"frequency_cm-1": 143, "symmetry": "E", "area_percent_of_strongest": 39, "kinetic_energy_and_motion": "S 41%, As 33%, In 26%"}, {"frequency_cm-1": 192, "symmetry": "B", "area_percent_of_strongest": 12, "kinetic_energy_and_motion": "S 51%, As 43%; bends AsS₄ groups"}, {"frequency_cm-1": 272, "symmetry": "A", "area_percent_of_strongest": 100, "kinetic_energy_and_motion": "S 100%; turns AsS₄ groups"}, {"frequency_cm-1": 307, "symmetry": "B", "area_percent_of_strongest": 5, "kinetic_energy_and_motion": "S 93%; bends AsS₄ groups"}, {"frequency_cm-1": 310, "symmetry": "E", "area_percent_of_strongest": 4, "kinetic_energy_and_motion": "S 77%, In 18%; stretches In–S"}, {"frequency_cm-1": 375, "symmetry": "A", "area_percent_of_strongest": 66, "kinetic_energy_and_motion": "S 100%; stretches As–S symmetrically"}, {"frequency_cm-1": 396, "symmetry": "B", "area_percent_of_strongest": 4, "kinetic_energy_and_motion": "S 71%, As 29%; stretches As–S antisymmetrically"}, {"frequency_cm-1": 411, "symmetry": "E", "area_percent_of_strongest": 10, "kinetic_energy_and_motion": "S 66%, As 34%; stretches As–S antisymmetrically"}], "optical_modes_by_where_symmetry_allows_them": {"Raman": "3A", "Raman and infrared": "4B + 4E"}, "mean_electronic_permittivity": 5.52}, "ground_state": {"method": "r²SCAN+rVV10", "program": "dft", "energy_above_hull_meV_per_atom": 84, "magnetic_order": "none"}, "notes_on_the_results": {"notes": ["The line at 79 cm⁻¹ is 74% as strong as the strongest, so the calculation's error could make them change places.", "In the vibration at 272 cm⁻¹, with the largest move of an atom taken as 0.1 Å, the first-order changes of length include +0.02 Å for As–S (2.18 Å long) and +0.09 Å for In–S (2.49 Å long).", "With a least direct gap of only 2.57 eV in r²SCAN+rVV10, the Raman strengths are rough, and in our test a gap of 1.2 eV gave ZnO the wrong strongest line. They grow fast as a gap narrows, so any error in the gap shows in them, and a laser of 2.33 eV that is near the real gap, or above it, gives other strengths, by resonance.", "Polar modes are given at their transverse frequencies, with only the Raman area that is scattered within about 15 cm⁻¹ of those. Their longitudinal and oblique waves scatter at other frequencies, up to 427 cm⁻¹, and are left out of the lines, the total and the shares."]}, "run_times": {"this_property": ["r²SCAN+rVV10 finite-difference Γ-point phonons with their ground state (6 atoms, 5×5×5 k-mesh): 37 s on 16 vCPUs (AMD EPYC).", "r²SCAN DFPT permittivity and Born charges with their ground state (6 atoms, 5×5×5 k-mesh, further k-points of its own for the field's response): 16 s on 4 vCPUs (Intel Xeon 6975P-C).", "r²SCAN DFPT Raman tensors and χ⁽²⁾ with their ground state (6 atoms, 4×4×4 k-mesh, 6×6×6 k-mesh for the density and further k-points of its own for the field's response): 40 s on 16 vCPUs (AMD EPYC).", "Together these used 22 vCPU-minutes."]}}